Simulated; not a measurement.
{"formula": "ScMnNiP2", "space_group": "I-4m2", "property": "relaxed structure and formation energy", "method": {"name": "r²SCAN", "program": "dft", "known_error": "On magnetic metals in our tests, it missed measured formation enthalpies by 0.08 eV per atom and volumes by 2% on average. Its competing phases and elements may have used any of our builds. Put on one zero, their energies agreed within 0.13 meV per atom in nine of ten, but about one magnetic run in fifty ended in another state."}, "notes": ["A learned potential took the relaxation's first steps, and DFT finished it. No distortion of lower symmetry was looked for, except any that an order of spins or orbitals brings, so the crystal may be unstable against one.", "The hull is built from a list of measured and predicted phases of these elements, in the same method. Most of those were relaxed by a learned potential and then loosely by DFT, which in a few left the potential's cell as it was.", "In our tests the cohesive energies of 22 transition metals missed by 0.4 eV per atom on average, and a compound carries its elements' errors in proportion.", "The states at the Fermi level are averaged over about 0.1 eV.", "Our list of phases has no other structure of this formula, so none was compared.", "r²SCAN can give a metal moments that are too large, or that the real one lacks, and can choose the wrong order."], "caution": "Some of these results are doubtful; see the notes after them.", "values": {"formation_energy_eV_per_atom": -0.891, "energy_above_hull_meV_per_atom": 170, "cohesive_energy_eV_per_atom": 4.63, "band_gap_eV": 0.0, "states_at_fermi_level_per_eV_per_atom": 0.32, "unenhanced_sommerfeld_coefficient_mJ_per_K2_per_mol_of_atoms": 0.77, "density_g_per_cm3": 5.41, "volume_Å3_per_atom": 13.55, "magnetic_order": "antiferromagnetic", "kind_of_order_is_decided_in_this_method": true, "net_moment_μB_per_formula_unit": 0.0, "dimensions_of_bonding": 3, "is_polar": false, "nearest_neighbours_Å": {"P–P": 2.24, "Mn–P": 2.28, "Ni–P": 2.28, "Sc–P": 2.87}, "neighbours": {"Sc": "8 P at 2.87 Å, 4 Mn at 3.06 Å and 4 Ni at 3.06 Å", "Mn": "4 P at 2.28 Å, 4 Ni at 2.64 Å and 4 Sc at 3.06 Å [MnP₄ tetrahedron]", "Ni": "4 P at 2.28 Å, 4 Mn at 2.64 Å and 4 Sc at 3.06 Å [NiP₄ tetrahedron]", "P": "1 P at 2.24 Å, 2 Mn at 2.28 Å, 2 Ni at 2.28 Å and 4 Sc at 2.87 Å"}, "shortest_distances_of_other_pairs_Å": {"Sc–Sc": 3.74, "Mn–Mn": 3.74, "Ni–Ni": 3.74}, "lowest_mixture_of_other_formulas": [{"formula": "MnNiP", "space_group": "Pnma", "share_of_atoms": 0.6, "formation_energy_eV_per_atom": -0.64, "structure_is_from": "the Materials Project"}, {"formula": "ScP", "space_group": "Fm-3m", "share_of_atoms": 0.4, "formation_energy_eV_per_atom": -1.693, "structure_is_from": "the Materials Project"}], "energy_above_that_mixture_meV_per_atom": 170}, "structure": {"cell": {"a": 3.74, "c": 9.685}, "sites": [["Sc", "2a", 0, 0, 0], ["Mn", "2c", 0, 0.5, 0.25], ["Ni", "2d", 0, 0.5, 0.75], ["P", "4e", 0, 0, 0.3844]], "relaxed_in": "r²SCAN", "before_relaxation": {"source": "a calculated one from the Alexandria database", "space_group": "I-4m2", "cell": {"a": 3.728, "c": 9.458}, "sites": [["Sc", "2a", 0, 0, 0], ["Mn", "2c", 0, 0.5, 0.25], ["Ni", "2d", 0, 0.5, 0.75], ["P", "4e", 0, 0, 0.3799]]}}, "notes_on_the_results": {"notes": ["Through its 8 P, Sc shares faces with 4 Sc, edges with 4 Sc, 4 Mn and 4 Ni, and corners with 8 Mn and 8 Ni. Through its 4 P, Mn shares edges with 4 Sc and 4 Ni, and corners with 8 Sc and 4 Mn (Mn–P–Mn 110°). Through its 4 P, Ni shares edges with 4 Sc and 4 Mn, and corners with 8 Sc and 4 Ni (Ni–P–Ni 110°).", "The formation energy is relative to hcp Sc (ferromagnetic in r²SCAN, unlike the real metal; the moments lower that metal by about 40 meV per Sc atom), antiferromagnetic δ-Mn (lower in r²SCAN than its usual form), ferromagnetic fcc Ni and black P (measured enthalpies usually start from red P or else from white P, which lies higher).", "Against the structure on which the magnetic orders were first compared, the lowest one's relaxation strains the crystal by up to 1.6%."]}, "run_times": {"relaxation_and_ground_state": ["The learned potential PET-OMat, first guess at the structure, which DFT may not use (5 atoms): 7 s on 4 vCPUs (AMD EPYC).", "r²SCAN single point, 10 runs: from 7 s (5 atoms, 147 k-points, spin-polarised) to 44 s (10 atoms, 288 k-points, spin-polarised, light settings) on 4 vCPUs, summing to 2.7 min.", "r²SCAN single point, 6 runs (spin-polarised): from 9 s (10 atoms, 288 k-points, light settings) to 31 s (20 atoms, 256 k-points, light settings) on 16 vCPUs (AMD EPYC), summing to 96 s.", "r²SCAN relaxation, 2 runs (5 atoms, 576 k-points): 15 s (6 steps) and 34 s (spin-polarised, 9 steps) on 4 vCPUs (Intel Xeon).", "r²SCAN relaxation, 2 runs (10 atoms, spin-polarised): 14 s (294 k-points, 6 steps) and 30 s (300 k-points, 8 steps) on 16 vCPUs (AMD EPYC).", "r²SCAN single point with band energies (10 atoms, 845 k-points, bands at 164 k-points, spin-polarised): 29 s on 16 vCPUs (AMD EPYC).", "Together these used 60 vCPU-minutes."]}}